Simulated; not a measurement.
{"formula": "Nb6InSb", "space_group": "Pm-3", "property": "magnetic ground state among collinear orders", "method": {"name": "r²SCAN", "program": "dft", "known_error": "On metals with no moment on V to Ni or in an f shell in our tests, it told rightly whether a magnet has a net moment or is an antiferromagnet in 4 of 7, gave moments to 7 of 18 that have no magnetic order, and made weak magnets' moments several times too large. Its competing phases and elements may have used one too. Put on one zero, their energies agreed within 0.13 meV per atom in nine of ten, but about one magnetic run in fifty ended in another state."}, "notes": ["The moments are spins alone, and a site's is that within a sphere whose radius is about 0.4 of its atom's shortest bond.", "The values with spin–orbit coupling rest on a further run, with no atom moved and the spins started along c. All the others leave it out."], "caution": "Some of these results are doubtful; see the notes after them.", "values": {"magnetic_order": "ferromagnetic", "kind_of_order_is_decided_in_this_method": false, "net_moment_μB_per_formula_unit": 0.6, "magnetisation_T": 0.047, "site_moments_μB": {"Nb": 0.05}, "spin_polarisation_at_fermi_level_percent": -4, "with_spin_orbit": {"net_spin_moment_μB_per_formula_unit": 0.18}, "without_it_on_the_same_k_points": {"net_spin_moment_μB_per_formula_unit": 0.2}, "list_of_orders": [{"order": "parallel spins", "energy_meV_per_magnetic_atom": 0}, {"order": "no moments", "energy_meV_per_magnetic_atom": 0.8}]}, "structure": {"cell": {"a": 5.297}, "sites": [["Nb", "6f", 0.254, 0, 0.5], ["In", "1a", 0, 0, 0], ["Sb", "1b", 0.5, 0.5, 0.5]], "relaxed_in": "r²SCAN", "starting_structure": "a calculated one, made by putting other elements into a structure from the Materials Project or the Crystallography Open Database and relaxing it with the learned potential PET-OMat"}, "ground_state": {"method": "r²SCAN", "program": "dft", "energy_above_hull_meV_per_atom": 21}, "notes_on_the_results": {"notes": ["By their coarse meshes of k-points, the list's energies can be several meV off.", "The polarisation is averaged over about 0.1 eV, and is negative since it favours the minority spin.", "The magnetic order is undecided, since the lowest states are too close to rank with confidence. One of them has no moments, and the values are for another. DFT often gives a metal weak moments that the real one lacks, so this one's may not be real.", "This is the lowest state found from seven collinear starts. The list's distances and energies, per Nb, are from rougher runs with fewer k-points, on the structure relaxed from parallel spins. With the full k-points, and relaxed only where that promised a gain, the best other state lies 0.7 meV per Nb higher.", "Its states at the Fermi level have no value with spin–orbit coupling, since the ground state and the further runs with it and without it don't all have the same net moment, which may or may not be the coupling's doing."]}}